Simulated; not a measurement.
{"material": "amorphous SiO₂/largely crystalline HfO₂ with an oxide layer of 75% Ge and 25% Gd", "family": "dipole layers between amorphous silica and largely crystalline hafnia", "design": {"dopant": "Gd", "codopant": "Ge", "share": 75}, "added_cations_1e14_per_cm2": {"Gd": 1.81, "Ge": 5.44}, "method": "Learned potentials made this structure. NEP89 quenched the two films, and PET-MAD relaxed them, and then, with every mass set to 25 u, melted the middle of the stack at 5000 K, held it at 3200 K for 4.5 ps, cooled it to 1400 K in 9 ps and then to 100 K, and relaxed it. r²SCAN in VASP at 420 eV (PAW, Γ point, dipole correction) then relaxed it for up to 12 steps, towards 0.12 eV/Å. Atoms tagged 0 stayed where the potentials put them, and those tagged 2 moved as one body. A threshold shift is the vacuum step of a blank, which is the same stack with a layer of HfO₂, less this stack's. The learned potential is poor for open 4f shells, so it melted Y in place of Gd, and only the DFT relaxation tells the two apart. There Gd is trivalent, with its 4f electrons held in the core, so their levels are left out of the gap. Our DFT code has no PAW file of Eu, Gd or Yb with 4f in the core, so VASP calculated these cells. The undoped ones are our DFT code's.", "check_against_measurements": "This method missed its check: for six elements, differences between mean shifts were 0.32 V off, where 0.25 was allowed and predicting no change gives 0.44. That supports a large change's direction, and not its size. The other quantities are unchecked. Measured with Gd alone, in other stacks: about −0.35 V from a cap of unknown dose, though +0.11 V without the gate's silicon overlayer (Caraveo-Frescas et al., Applied Physics Letters, 2012). No measured shift was compared for Ge.", "limits": "There is no silicon channel, gate metal or fixed charge, and the layer was put at the interface by hand. The potentials have no explicit long-range electrostatics. PET-MAD's energies favour large dipoles more than r²SCAN's do, so it probably exaggerates differences between layers. The slab's free faces can set its gap. The melt's height is fixed by an assumed volume for each oxide, which the added thickness mostly repeats.", "note": "This is one small glass. Its step scatters from glass to glass by 0.6 to 1.2 V, depending on the layer, so only the mean of many is a prediction. A state's shares are of its weight inside VASP's PAW spheres, and another division would give other shares.", "zero_of_the_shifts": "The blank only adds HfO₂ to HfO₂, which should shift nothing, yet its vacuum step lies 0.26 ± 0.05 V from that of the stack with no layer, for an unknown cause. So the zero of these shifts is unsure by about that much, and those from the blank were mostly more negative than the measured ones. This layer's mean shift is negative from the blank and positive from the stack with no layer, so the calculation doesn't show which way it moves a threshold.", "threshold_shift_of_all_cells_V": {"mean": -0.176, "standard_error": 0.08, "cells": 125, "mean_from_the_stack_with_no_layer": 0.092}, "r2SCAN": {"vacuum_step_hafnia_less_silica_eV": -2.718, "slab_gap_eV": 3.401, "highest_filled_state_shares": {"Si": 0.01, "O": 0.97, "Hf": 0.02, "Ge": 0.0, "Gd": 0.0}, "lowest_empty_state_shares": {"Si": 0.0, "O": 0.15, "Hf": 0.85, "Ge": 0.0, "Gd": 0.0}, "threshold_shift_V": 0.316, "largest_force_left_eV_per_angstrom": 0.115, "dopants": {"Gd": {"effective_coordination_number": 5.05, "oxygen_bond_angstrom": 2.278, "share_of_its_oxygens_on_Si": 0.33, "share_of_its_oxygens_on_Hf": 0.67}, "Ge": {"effective_coordination_number": 3.94, "oxygen_bond_angstrom": 1.763, "share_of_its_oxygens_on_Si": 0.4, "share_of_its_oxygens_on_Hf": 0.4}}, "Si_O_Si_bridges": 41, "oxygens_on_one_Si": 14, "O_O_bonds": 0}, "structure_from_the_learned_potentials": {"cell_angstrom": [10.5, 10.5, 29.0], "elements": "Si O O O O O Si Si Si O O Si O O O O Si O Si O O Si Si O O O Si O O Si O O Si Si O Si O Si O O Si Si Si O O O O O Si O O O O O O O O O Si O O O Si O Si O Si O O O Si O Hf Hf Hf O O O O O O O O O O O O Hf Hf Hf O O Hf Hf Hf O Hf Hf O Hf Hf O O O O O Hf O O O Hf Hf O Hf O O O Hf O Hf O O O O O O O O Hf O O O O O O Hf Hf Hf O Hf O O O O O O O Ge O Ge O O O Ge Gd O Gd O O O Ge O Ge O O Ge O", "tags": "11100010111010010101100000010100011110001100100101010010101101101001010122221122211221111112112221212121112211112111221221111222221221212221112211111111111111111111111", "positions_angstrom": [[9.868, 6.5, 10.869], [9.058, 5.604, 9.779], [4.223, 9.954, 9.812], [1.648, 9.165, 5.547], [3.771, 7.743, 5.169], [7.476, 1.032, 5.81], [6.883, 7.483, 14.602], [8.667, 5.42, 8.223], [7.989, 5.579, 12.88], [0.581, 1.649, 13.556], [4.949, 3.623, 10.994], [5.131, 8.196, 5.956], [6.618, 7.752, 16.191], [7.151, 5.95, 8.104], [3.136, 3.356, 7.113], [6.532, 5.422, 12.166], [9.757, 3.975, 6.201], [10.143, 3.088, 10.676], [4.71, 3.02, 7.085], [6.038, 1.123, 10.364], [1.735, 4.214, 9.364], [0.182, 9.459, 6.163], [2.316, 7.725, 5.866], [6.136, 0.165, 7.832], [9.752, 8.157, 5.826], [8.655, 4.036, 7.39], [6.038, 0.501, 6.273], [1.959, 9.388, 11.133], [9.465, 2.635, 5.396], [0.97, 4.035, 10.806], [4.958, 1.707, 6.147], [1.26, 6.576, 5.446], [10.224, 6.617, 6.011], [3.45, 8.869, 10.738], [7.749, 6.093, 14.405], [5.897, 2.712, 10.042], [4.172, 8.477, 12.133], [5.891, 5.716, 7.115], [1.317, 1.88, 8.414], [0.708, 3.971, 6.918], [5.801, 10.286, 9.409], [5.557, 4.138, 12.41], [0.189, 0.71, 8.573], [9.818, 6.382, 7.582], [2.851, 6.752, 13.846], [0.458, 9.828, 7.739], [9.933, 0.17, 5.447], [7.451, 3.234, 10.19], [9.016, 1.282, 6.164], [0.791, 9.629, 14.993], [6.062, 6.858, 5.94], [10.434, 0.196, 10.085], [9.345, 1.273, 7.784], [4.539, 5.926, 8.006], [3.449, 7.518, 9.834], [2.402, 7.455, 7.476], [8.851, 6.718, 12.108], [9.585, 5.311, 5.273], [0.344, 9.446, 11.058], [0.634, 5.566, 11.273], [4.741, 8.423, 7.527], [5.382, 7.136, 14.047], [6.338, 6.864, 17.502], [5.104, 2.772, 8.629], [4.023, 7.893, 13.651], [5.697, 9.625, 5.45], [1.774, 3.389, 7.983], [10.311, 8.019, 10.477], [5.662, 4.224, 6.515], [4.375, 4.452, 13.446], [3.788, 7.325, 8.283], [6.776, 9.235, 10.109], [4.462, 4.528, 23.391], [7.962, 9.781, 23.409], [6.211, 1.864, 22.294], [7.962, 0.749, 22.017], [2.95, 7.279, 20.058], [9.615, 7.35, 20.13], [6.213, 8.487, 23.778], [4.463, 3.276, 21.806], [7.965, 8.53, 21.824], [1.851, 4.054, 14.5], [9.709, 9.913, 19.877], [6.209, 5.676, 23.824], [6.208, 0.43, 23.83], [3.276, 0.878, 16.565], [4.838, 7.231, 18.146], [4.606, 3.567, 19.786], [4.396, 8.651, 19.708], [4.333, 0.457, 14.919], [6.248, 4.64, 19.876], [4.462, 0.748, 22.009], [2.671, 6.28, 18.104], [0.971, 3.546, 19.453], [4.461, 9.783, 23.406], [0.961, 0.75, 22.01], [0.961, 4.53, 23.396], [7.871, 3.466, 19.732], [4.464, 8.528, 21.822], [7.163, 1.746, 14.345], [7.96, 4.528, 23.394], [9.709, 2.205, 20.134], [2.711, 0.433, 23.827], [7.744, 7.071, 18.375], [2.803, 2.154, 20.007], [2.949, 4.636, 19.362], [2.713, 7.118, 22.303], [9.708, 3.236, 23.769], [0.982, 2.088, 18.136], [6.207, 3.275, 15.336], [6.193, 1.059, 18.021], [9.842, 6.329, 18.266], [9.714, 8.489, 23.78], [8.016, 8.64, 19.727], [7.555, 10.139, 18.466], [0.965, 9.883, 17.8], [7.962, 6.004, 22.011], [9.711, 1.867, 22.298], [7.86, 2.337, 18.057], [9.713, 7.12, 22.304], [2.713, 5.677, 23.824], [6.402, 5.274, 17.208], [9.94, 7.662, 16.7], [9.488, 4.621, 19.364], [3.836, 5.066, 16.191], [2.713, 3.237, 23.762], [0.957, 3.276, 21.812], [9.713, 0.432, 23.831], [2.712, 1.866, 22.292], [7.961, 3.277, 21.809], [2.586, 9.865, 19.882], [9.711, 5.677, 23.824], [0.963, 6.001, 22.01], [0.966, 5.019, 17.896], [0.962, 8.527, 21.822], [0.882, 8.869, 19.815], [0.962, 9.783, 23.405], [6.212, 7.119, 22.302], [6.21, 3.235, 23.763], [2.608, 0.783, 18.366], [6.152, 2.013, 20.114], [8.83, 4.188, 12.774], [4.463, 6.002, 22.005], [2.712, 8.489, 23.776], [3.389, 1.694, 13.731], [3.756, 9.142, 14.611], [10.049, 9.726, 12.484], [0.89, 8.613, 16.41], [7.534, 8.661, 13.784], [10.259, 0.188, 14.023], [1.021, 7.297, 18.678], [4.931, 2.925, 17.837], [6.073, 0.804, 16.072], [1.991, 2.643, 13.416], [7.387, 9.911, 12.074], [2.311, 7.599, 16.571], [9.558, 0.903, 18.288], [5.973, 0.414, 13.554], [8.404, 1.403, 12.407], [6.197, 7.982, 20.27], [5.338, 4.082, 16.525], [8.894, 0.74, 14.976], [3.19, 5.164, 14.471], [6.525, 2.958, 12.867], [4.663, 10.401, 18.682], [8.588, 2.924, 11.533], [2.014, 3.34, 11.82]]}, "structure_after_r2SCAN": {"cell_angstrom": [10.5, 10.5, 29.0], "elements": "Si O O O O O Si Si Si O O Si O O O O Si O Si O O Si Si O O O Si O O Si O O Si Si O Si O Si O O Si Si Si O O O O O Si O O O O O O O O O Si O O O Si O Si O Si O O O Si O Hf Hf Hf O O O O O O O O O O O O Hf Hf Hf O O Hf Hf Hf O Hf Hf O Hf Hf O O O O O Hf O O O Hf Hf O Hf O O O Hf O Hf O O O O O O O O Hf O O O O O O Hf Hf Hf O Hf O O O O O O O Ge O Ge O O O Ge Gd O Gd O O O Ge O Ge O O Ge O", "tags": "11100010111010010101100000010100011110001100100101010010101101101001010122221122211221111112112221212121112211112111221221111222221221212221112211111111111111111111111", "positions_angstrom": [[9.916, 6.587, 10.812], [9.076, 5.649, 9.78], [4.245, 10.03, 9.791], [1.648, 9.165, 5.547], [3.771, 7.743, 5.169], [7.476, 1.032, 5.81], [6.977, 7.665, 14.523], [8.667, 5.42, 8.223], [8.066, 5.726, 12.85], [0.684, 1.862, 13.473], [5.039, 3.729, 10.934], [5.131, 8.196, 5.956], [6.806, 8.061, 16.093], [7.151, 5.95, 8.104], [3.136, 3.356, 7.113], [6.613, 5.562, 12.129], [9.757, 3.975, 6.201], [10.223, 3.199, 10.683], [4.71, 3.02, 7.085], [6.112, 1.164, 10.348], [1.776, 4.27, 9.322], [0.182, 9.459, 6.163], [2.316, 7.725, 5.866], [6.136, 0.165, 7.832], [9.752, 8.157, 5.826], [8.655, 4.036, 7.39], [6.038, 0.501, 6.273], [2.017, 9.456, 11.129], [9.465, 2.635, 5.396], [1.044, 4.154, 10.772], [4.958, 1.707, 6.147], [1.26, 6.576, 5.446], [10.224, 6.617, 6.011], [3.5, 8.929, 10.712], [7.84, 6.273, 14.365], [5.956, 2.758, 10.006], [4.266, 8.56, 12.087], [5.891, 5.716, 7.115], [1.317, 1.88, 8.414], [0.708, 3.971, 6.918], [5.819, 10.321, 9.392], [5.658, 4.258, 12.334], [0.189, 0.71, 8.573], [9.818, 6.382, 7.582], [2.937, 6.896, 13.792], [0.458, 9.828, 7.739], [9.933, 0.17, 5.447], [7.524, 3.276, 10.13], [9.016, 1.282, 6.164], [1.036, 9.895, 14.841], [6.062, 6.858, 5.94], [10.437, 0.244, 10.095], [9.345, 1.273, 7.784], [4.539, 5.926, 8.006], [3.472, 7.569, 9.834], [2.402, 7.455, 7.476], [8.928, 6.844, 12.063], [9.585, 5.311, 5.273], [0.408, 9.505, 11.042], [0.702, 5.687, 11.216], [4.741, 8.423, 7.527], [5.456, 7.255, 14.068], [6.588, 7.147, 17.396], [5.104, 2.772, 8.629], [4.121, 8.032, 13.616], [5.697, 9.625, 5.45], [1.774, 3.389, 7.983], [10.358, 8.107, 10.427], [5.662, 4.224, 6.515], [4.5, 4.553, 13.41], [3.788, 7.325, 8.283], [6.792, 9.253, 10.062], [4.754, 4.922, 23.188], [8.254, 10.175, 23.206], [6.504, 2.258, 22.091], [8.254, 1.143, 21.814], [3.21, 7.661, 19.916], [9.898, 7.706, 19.951], [6.506, 8.88, 23.575], [4.755, 3.669, 21.603], [8.258, 8.924, 21.621], [2.014, 4.168, 14.494], [9.997, 10.235, 19.618], [6.502, 6.07, 23.62], [6.501, 0.824, 23.627], [3.552, 1.133, 16.429], [5.092, 7.516, 18.044], [4.902, 3.913, 19.599], [4.673, 8.999, 19.537], [4.53, 0.626, 14.765], [6.543, 4.969, 19.678], [4.754, 1.142, 21.806], [2.947, 6.58, 17.971], [1.248, 3.86, 19.281], [4.754, 10.176, 23.203], [1.254, 1.143, 21.807], [1.254, 4.924, 23.193], [8.162, 3.787, 19.533], [4.757, 8.922, 21.619], [7.358, 1.922, 14.264], [8.253, 4.922, 23.191], [9.992, 2.549, 19.936], [3.004, 0.826, 23.624], [8.012, 7.375, 18.232], [3.087, 2.506, 19.854], [3.243, 4.978, 19.235], [3.006, 7.512, 22.1], [10.001, 3.63, 23.566], [1.29, 2.407, 17.978], [6.578, 3.565, 15.223], [6.455, 1.385, 17.86], [10.129, 6.639, 18.111], [10.007, 8.882, 23.576], [8.3, 8.983, 19.528], [7.801, 10.463, 18.284], [1.292, 10.166, 17.624], [8.255, 6.398, 21.808], [10.004, 2.261, 22.095], [8.113, 2.66, 17.868], [10.006, 7.513, 22.101], [3.006, 6.071, 23.621], [6.638, 5.571, 17.056], [10.22, 7.968, 16.58], [9.761, 4.948, 19.194], [4.051, 5.289, 16.103], [3.006, 3.631, 23.559], [1.25, 3.67, 21.609], [10.005, 0.826, 23.628], [3.004, 2.259, 22.089], [8.254, 3.67, 21.606], [2.864, 10.205, 19.709], [10.004, 6.071, 23.621], [1.256, 6.395, 21.807], [1.252, 5.319, 17.755], [1.255, 8.921, 21.619], [1.172, 9.195, 19.607], [1.254, 10.177, 23.202], [6.505, 7.513, 22.099], [6.503, 3.628, 23.56], [2.899, 1.113, 18.216], [6.449, 2.371, 19.943], [8.896, 4.327, 12.766], [4.756, 6.395, 21.802], [3.004, 8.883, 23.573], [3.523, 1.817, 13.603], [3.896, 9.325, 14.529], [10.143, 9.829, 12.472], [1.187, 8.892, 16.254], [7.591, 8.811, 13.648], [10.388, 0.389, 13.928], [1.304, 7.568, 18.551], [5.187, 3.218, 17.678], [6.263, 1.093, 15.937], [2.134, 2.798, 13.348], [7.524, 10.056, 11.936], [2.592, 7.862, 16.442], [9.836, 1.211, 17.978], [6.146, 0.589, 13.484], [8.569, 1.555, 12.423], [6.484, 8.35, 20.087], [5.61, 4.362, 16.348], [9.09, 0.932, 14.995], [3.324, 5.316, 14.417], [6.642, 3.07, 12.753], [4.95, 10.756, 18.572], [8.653, 3.074, 11.506], [2.139, 3.526, 11.776]]}, "run_times": ["melt and quench of 2 cells with the learned potential PET-MAD, 64 runs (167 atoms): 2,115 to 6,260 s each on 4 vCPUs (AMD EPYC, Intel Xeon).", "r²SCAN relaxation in VASP, 127 runs (167 atoms): 898 to 16,058 s each on 16 vCPUs (AMD EPYC, Intel Xeon).", "HSE06 single point in VASP, 4 runs (167 atoms): 1,691 to 2,529 s each on 16 vCPUs (AMD EPYC).", "r²SCAN relaxation in VASP, with no result as it passed its time limit: 24,004 s on 16 vCPUs (AMD EPYC)."]}